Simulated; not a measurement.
{"formula": "Ag3VO4", "space_group": "C2/c", "property": "the gap, split-off energies, and Rashba and valley splittings of an insulator", "method": {"name": "a study of the band edges with spin–orbit coupling, starting from the crystal as relaxed in r²SCAN", "program": "dft", "settings": {"functional": "r2SCAN"}, "run_in": "r²SCAN with spin–orbit coupling", "as_run": ["The DFT code calculated the crystal again in r²SCAN with spin–orbit coupling, self-consistently and with no atom moved."], "in_general": "The DFT code finds the band edges self-consistently with spin–orbit coupling, on the ground state's structure. A Rashba or other linear coefficient is half the slope at which the spins' branches part, from where time reversal joins them. In r²SCAN, split-off energies lie typically 5% under the measurements in Carrier and Wei (arXiv:cond-mat/0403409). One giant Rashba splitting matches Sakano's photoemission (arXiv:1205.3005). The gaps are too narrow. The DFT code gives the levels and spins. Our own scripts take their differences and slopes, and take the crystal field out of a split-off energy by Hopfield's model."}, "notes": ["The DFT code calculated the crystal again in r²SCAN with spin–orbit coupling, self-consistently and with no atom moved.", "The crystal has an inversion, which with time reversal keeps every level twofold, so no band's spins are split."], "structure": {"cell": {"a": 10.083, "b": 4.986, "c": 10.202, "beta": 115.64}, "sites": [["Ag", "4a", 0, 0, 0], ["Ag", "8f", 0.2378, 0.4528, 0.0945], ["V", "4e", 0, 0.5358, 0.25], ["O", "8f", 0.0931, 0.3329, 0.3979], ["O", "8f", 0.1207, 0.2653, 0.7127]], "relaxed_in": "r²SCAN", "starting_structure": "a measured one from the Crystallography Open Database"}, "values": {"band_gap_with_spin–orbit_coupling_in_r²SCAN_in_eV": 1.15, "split-off_energy_of_the_valence_edge_in_r²SCAN_in_eV": null, "spin_splitting_at_the_valence_edge_in_r²SCAN_in_meV": 0, "linear_coefficient_of_the_valence_edge's_spin_splitting_in_r²SCAN_in_eV_Å": 0, "share_of_Rashba's_pattern_in_the_valence_edge's_spins_in_r²SCAN_in_%": 0, "share_of_the_valence_edge's_spins_on_one_axis_in_r²SCAN_in_%": null, "overall_share_of_the_valence_edge's_spins_on_one_axis_in_r²SCAN_in_%": null, "split-off_energy_of_the_conduction_edge_in_r²SCAN_in_eV": null, "spin_splitting_at_the_conduction_edge_in_r²SCAN_in_meV": 0, "linear_coefficient_of_the_conduction_edge's_spin_splitting_in_r²SCAN_in_eV_Å": 0, "share_of_Rashba's_pattern_in_the_conduction_edge's_spins_in_r²SCAN_in_%": 0, "share_of_the_conduction_edge's_spins_on_one_axis_in_r²SCAN_in_%": null, "overall_share_of_the_conduction_edge's_spins_on_one_axis_in_r²SCAN_in_%": null, "valley_splitting_of_the_valence_edge_in_r²SCAN_in_meV": 0}, "notes_on_the_results": {"notes": ["Band gap with the coupling: 1.15 eV, indirect, from a point near k = (0, 0.58, 0) to a point near k = (0.02, 0.15, −0.02), against 1.16 eV without it. Here k is in the reciprocal axes of the conventional cell.", "Without the coupling, neither edge is a threefold level that lies clear of the other bands, so no split-off energy is given."]}, "run_times": {"this_calculation": ["r²SCAN+SOC single point with band energies (16 atoms, 50 k-points, with a search for the band edges over many further k-points): 17 s on 16 vCPUs (Intel Xeon)."]}}